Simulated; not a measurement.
{"formula": "MgNi3C", "space_group": "Pm-3m", "property": "magnetic ground state among collinear orders", "method": {"name": "r²SCAN", "program": "dft", "known_error": "On metals of V to Ni other than oxides and halides in our tests, it told rightly whether a magnet has a net moment or is an antiferromagnet in 82 of 96, made strong magnets' net moments 14% too large on average, and gave moments to 13 of 22 that have no magnetic order."}, "notes": ["The moments are spins alone, and a site's is that within a sphere whose radius is about 0.4 of its atom's shortest bond.", "Moments that are too large can reverse the polarisation's sign, as they do in iron.", "In our tests r²SCAN made most magnetic metals' net moments too large, a few by over half. A weak moment can be several times too large, and even a large one may not be real."], "caution": "Some of these results are doubtful; see the notes after them.", "values": {"magnetic_order": "ferromagnetic", "kind_of_order_is_decided_in_this_method": false, "net_moment_μB_per_formula_unit": 0.54, "magnetisation_T": 0.12, "site_moments_μB": {"Ni": 0.16, "C": 0.04}, "spin_polarisation_at_fermi_level_percent": -65, "list_of_orders": [{"order": "parallel spins", "energy_meV_per_magnetic_atom": 0}, {"order": "no moments", "energy_meV_per_magnetic_atom": 1.0}]}, "structure": {"cell": {"a": 3.784}, "sites": [["Mg", "1a", 0, 0, 0], ["Ni", "3c", 0, 0.5, 0.5], ["C", "1b", 0.5, 0.5, 0.5]], "relaxed_in": "r²SCAN", "starting_structure": "a calculated one from the Materials Project"}, "measured": ["Measurements find no magnetic order (quoted by Mizoguchi et al., arXiv:1103.0597, 2011)."], "ground_state": {"method": "r²SCAN", "program": "dft", "energy_above_hull_meV_per_atom": 53}, "notes_on_the_results": {"notes": ["By their coarse meshes of k-points, the list's energies can be several meV off.", "The polarisation is averaged over about 0.1 eV, and is negative since it favours the minority spin.", "The magnetic order is undecided, since the lowest states are too close to rank with confidence. One of them has no moments, and the values are for another. DFT often gives a metal weak moments that the real one lacks, so this one's may not be real.", "This is the lowest state found from seven collinear starts. The list's distances and energies, per Ni, are from rougher runs with fewer k-points, on the structure relaxed from parallel spins. With the full k-points, and relaxed only where that promised a gain, the best other state lies 1.3 meV per Ni higher."]}}